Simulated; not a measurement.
{"film": "amorphous In–Ga–Zn oxide (In:Ga:Zn = 3:1:1)", "defect": "one added H", "method": "Plane-wave PAW DFT in VASP 6.6.1, with the potentials In_d, Ga_d_GW, Zn, O and H, at 450 eV, in a periodic amorphous cell of about 72 metal atoms, made self-consistent at the one k-point (¼, ¼, ¼). Each run begins with a rough one in PBEsol, which in a charged cell gives a BRMIX warning, as it starts from neutral atoms. Every run is a single point at a structure that r²SCAN relaxed in our DFT code, in a cell that a learned potential had quenched. A defect's structure is a minimum from a search about one site. It needn't be the lowest there, nor its charge the stable one. The cell has one defect for about 100 O, and a uniform background cancels any charge. Its O are matched to the perfect film's by the least movement, which also names any vacant site, and a distance from the defect is from the nearest of that site and its H. r²SCAN and LAK are meta-GGAs, and HSE06 is a screened hybrid. A shift is a core electron's binding energy, as XPS sees it, less its element's mean in the perfect cell. An initial-state shift has no hole, and is that of the depth of r²SCAN's 1s level, for the metals too. A shift with the hole comes from the cost in total energy of taking an electron from one atom's O 1s, In 3d, Ga 2p or Zn 2p shell and out of the cell, while the valence electrons relax, without spin, and the atoms and the other core electrons are held. That cost less the 1s level's depth is set against its mean over eight O, or two atoms of that metal, drawn at random from the perfect cell, and the difference is added to the initial-state shift. A defect's cell is aligned with the perfect one on the levels of the half of the atoms that lie furthest from the defect. The atoms described are any hydroxyl's O, the nearest metal to any H on metal and, where electrons are trapped, the nearby metal or pair of metals whose spheres gain most s electrons in r²SCAN. Beside an H, those must also match the metals that hold the electrons in our DFT code. If that leaves no O or no metal, the most changed one is added, which is that within 4 Å whose 1s level the defect moves most, up or down. In, Ga and Zn count as bonded to O within 2.65, 2.35 and 2.5 Å, and to H within 2.45, 2.2 and 2.25, and H to O within 1.3.", "film's_making": "The film is modelled by 8 cubic, periodic and stoichiometric cells of 168 atoms, with no surface and no hydrogen of their own. A learned potential cooled each from a melt, at 10 K/ps from 1,900 to 700 K, at no pressure. r²SCAN relaxed the cells to zero pressure, though a cube keeps a shear stress of about 1 GPa, and aged them: it put a vacancy (neutral, and +2) or a proton at each O, or a hydride beside each metal atom, relaxed, undid that and relaxed again, and kept any form that was over 0.04 eV lower with no O–O or metal–metal bond. A wider search can still find lower ones. A sputtered or ALD film isn't made so, and its structure may differ.", "known_errors": "An initial-state shift can have the wrong sign beside a defect: in our first 450 or so defects, r²SCAN's hole added 0.4 to 1.0 eV at a hydroxyl, and took 0.3 to 1.0 eV from a metal with trapped electrons, 0.2 ± 0.1 from a hydride's metal and 0.1 ± 0.2 from an O beside a vacancy. Beside a charged defect that was alone, with no free carriers, the shifts would be roughly 0.2 eV higher for each positive charge and lower for each negative one, which can be 100% of them, and that isn't added. The few drawn atoms leave the zero of the shifts with a hole unsure by about 0.04 eV, or 8% of a shift of 0.5 eV. In five defects' cells, a cutoff of 600 eV or four k-points moved r²SCAN's shifts by at most 0.01 eV, or 2% of their mean size. Between gases, such shifts were within about 5% of those of PySCF with all electrons, though each metal had only two or three gases. No larger cell was tried, and no second code has repeated a film.", "lab_check": "Against hydroxyls' measured O 1s shifts in eight crystalline hydroxides and oxyhydroxides, r²SCAN's were 14% (0.16 eV) off on average, mostly too small, which passes our bar of 25%. LAK's and HSE06's were 12% off. In amorphous InGaZnO₄, ZnGa₂O₄ and ZnAl₂O₄, seven separations of O 1s from a metal's line, less the same in that metal's own oxide, were 92% (0.23 eV) off in r²SCAN, which misses that bar, though the sources themselves scatter by 0.1 to 0.3 eV. The shifts of metal–metal bonds in GaSe and InSe had the right sign and were 33% too small, but are too few for a test. No shift at a vacancy or a hydride was checked.", "series": "XPS shifts: added H atoms in amorphous In–Ga–Zn oxide (In:Ga:Zn = 3:1:1)", "cell": {"name": "cell 7, site 113", "atoms_with_no_defect": "In42 Ga14 Zn14 O98", "side_Å": 12.91, "film's_density_g/cm³": 6.27}, "charge": "−1", "hydrogen_is": "H on metal", "atoms_within_4_Å_of_the_defect_or_described_below,_by_their_numbers_in_this_cell,_xyz_in_Å": "H 168: 0.00 0.00 0.00; In 14: -1.70 0.23 0.73; In 28: 0.44 1.22 -1.43; O 155: -1.13 2.23 -0.20; O 121: 1.83 -0.38 -1.70; O 102: -1.30 -2.06 0.74; O 122: 1.87 -2.16 0.83; O 72: -1.17 0.51 -2.78; O 109: 0.93 1.82 2.37; O 166: -2.92 -0.80 -0.97; O 107: 1.59 2.76 -0.18; Ga 52: 2.45 -1.87 -0.88; O 101: -1.67 0.11 2.75; Ga 55: -1.96 -2.46 -0.89; Ga 54: 0.24 -3.07 1.16; O 88: -0.82 -2.54 -2.33; In 1: 0.07 3.35 1.25; In 36: 2.76 1.74 1.49; Zn 59: -2.96 0.75 -2.28; Zn 62: -0.19 0.99 3.69; O 124: 1.20 1.65 -3.42", "about_this_form": ["This form came from a search for H on metal, which usually isn't the lowest at this charge: in r²SCAN a hydroxyl beside a metal–metal bond is often lower."], "atoms": [{"line": "O 1s of atom 155", "is": "the most changed O within 4 Å", "neighbours_(and_how_many_O_each_metal_has)": "In at 2.20 Å (6 O), In at 2.22 Å (6 O), In at 2.23 Å (5 O), In at 2.28 Å (5 O)", "from_the_defect_Å": 2.51, "in_the_perfect_film": "In at 2.11 Å (5 O), In at 2.12 Å (5 O), In at 2.27 Å (6 O), In at 2.61 Å (6 O)", "moved_from_there_Å": 0.34, "initial-state_shift_in_r²SCAN_eV": -0.19, "of_which_the_change_from_the_perfect_film_eV": -0.59, "shift_with_the_hole_eV": {"r²SCAN": -0.44, "LAK": -0.45, "HSE06": -0.44}}, {"line": "In 3d of atom 14", "is": "the nearest metal to an H on metal", "neighbours": "O at 2.03, 2.24, 2.28, 2.33 and 2.33 Å; H at 1.86 Å; nearest metal Ga at 3.15 Å", "from_the_defect_Å": 1.86, "in_the_perfect_film": "O at 2.01, 2.11, 2.17, 2.19 and 2.27 Å; nearest metal Ga at 3.13 Å", "moved_from_there_Å": 0.13, "initial-state_shift_in_r²SCAN_eV": 0.15, "of_which_the_change_from_the_perfect_film_eV": 0.0, "shift_with_the_hole_eV": {"r²SCAN": 0.03, "LAK": 0.01, "HSE06": 0.01}}], "other_atoms_within_4_Å": {"columns": "the atom (and its neighbours), its distance from the defect in Å, its initial-state shift in r²SCAN, and the change in that from the perfect film, in eV", "rows": ["In 28 (5 O and 1 H, was 5 O) 1.93 0.20 -0.18", "O 121 (InGaZn) 2.53 -0.26 -0.28", "O 102 (InGa2) 2.55 -0.23 -0.25", "O 122 (InGa2) 2.97 -0.23 0.11", "O 72 (In2Zn2) 3.06 0.12 -0.05", "O 109 (In2Zn) 3.13 -0.45 -0.11", "O 166 (In2GaZn) 3.18 0.61 -0.07", "O 107 (In4) 3.19 0.35 -0.06", "Ga 52 (4 O) 3.20 -0.06 -0.03", "O 101 (InZn2) 3.22 -0.75 -0.14", "Ga 55 (4 O) 3.27 0.02 -0.18", "Ga 54 (5 O) 3.29 0.00 0.10", "O 88 (In2Ga) 3.54 0.28 0.06", "In 1 (6 O) 3.58 -0.34 -0.11", "In 36 (5 O) 3.59 0.32 0.00", "Zn 59 (4 O) 3.81 0.43 0.01", "Zn 62 (4 O) 3.83 -0.55 -0.06", "O 124 (In2Zn2) 3.98 -0.24 -0.10"]}, "initial-state_shifts_in_r²SCAN_of_the_cell's_98_O": {"mean_change_from_the_perfect_film_of_the_11_within_4_Å_eV": -0.13, "greatest_eV": {"here": 0.76, "at_the_same_sites_in_the_perfect_film": 0.7}, "number_over_+0.8_eV": {"here": 0, "at_the_same_sites_in_the_perfect_film": 0}}, "rough_addition_to_the_shifts_beside_the_defect_if_it_were_alone,_with_no_background_or_free_carriers,_as_a_point_charge_in_the_film's_calculated_static_permittivity_eV": -0.19, "mean_seconds_for_one_hole_on_16_vCPUs,_with_the_last_two_starting_from_r²SCAN's_orbitals": {"the start in PBEsol": 218, "r²SCAN": 392, "LAK": 474, "HSE06": 2168}, "run_times": ["r²SCAN ground state, with core levels and field gradients, in VASP, 2 runs (168 to 169 atoms): 625 to 904 s each on 16 vCPUs (Intel Xeon).", "single points with a core hole in r²SCAN, then LAK, then HSE06, in VASP, 2 runs (169 atoms): 2,760 to 3,747 s each on 16 vCPUs (AMD EPYC).", "LAK ground state, with core levels and field gradients, in VASP (169 atoms): 616 s on 16 vCPUs (Intel Xeon).", "HSE06 ground state, with core levels and field gradients, in VASP (169 atoms): 2,937 s on 16 vCPUs (AMD EPYC)."]}